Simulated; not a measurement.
{"formula": "Rb2CrF8", "space_group": "C2/m", "property": "relaxed structure and formation energy", "method": {"name": "r²SCAN", "program": "dft", "known_error": "On oxides and halides in our tests, it missed measured formation enthalpies by 0.07 eV per atom and volumes by 1% on average. Its competing phases and elements may have used any of our builds. Put on one zero, their energies agreed within 0.13 meV per atom in nine of ten, but about one magnetic run in fifty ended in another state."}, "notes": ["A learned potential took the relaxation's first steps, and DFT finished it. No distortion of lower symmetry was looked for, except any that an order of spins or orbitals brings, so the crystal may be unstable against one.", "The hull is built from a list of measured and predicted phases of these elements, in the same method. Most of those were relaxed by a learned potential and then loosely by DFT, which in a few left the potential's cell as it was.", "In our tests the cohesive energies of 22 transition metals missed by 0.4 eV per atom on average, and a compound carries its elements' errors in proportion.", "A label such as F1 counts that element's sites, in the structure's order.", "The formation energy is relative to bcc Rb, antiferromagnetic bcc Cr and F₂ molecules.", "Our list of phases has no other structure of this formula, so none was compared.", "r²SCAN can choose the wrong magnetic order, or give one to a crystal that really has none."], "caution": "Some of these results are doubtful; see the notes after them.", "structure": {"cell": {"a": 11.343, "b": 8.112, "c": 5.066, "beta": 114.14}, "sites": [["Rb", "4i", 0.3254, 0, 0.7], ["Cr", "2a", 0, 0, 0], ["F", "4i", 0.089, 0, 0.7914], ["F", "4i", 0.4315, 0, 0.3018], ["F", "8j", 0.1049, 0.1549, 0.226]], "relaxed_in": "r²SCAN", "before_relaxation": {"source": "a calculated one from the Alexandria database", "space_group": "C2/m", "cell": {"a": 11.474, "b": 8.266, "c": 5.162, "beta": 113.87}, "sites": [["Rb", "4i", 0.3273, 0, 0.7005], ["Cr", "2a", 0, 0, 0], ["F", "4i", 0.0914, 0, 0.7938], ["F", "4i", 0.4303, 0, 0.3013], ["F", "8j", 0.1048, 0.1546, 0.2254]]}}, "values": {"formation_energy_eV_per_atom": -2.481, "energy_above_hull_meV_per_atom": 41, "cohesive_energy_eV_per_atom": 3.57, "band_gap_eV": 0.66, "gap_is_direct": false, "least_direct_gap_eV": 0.67, "density_g_per_cm3": 2.93, "volume_Å3_per_atom": 19.34, "magnetic_order": "ferrimagnetic", "kind_of_order_is_decided_in_this_method": false, "net_moment_μB_per_formula_unit": 0.0, "dimensions_of_bonding": 3, "is_polar": false, "nearest_neighbours_Å": {"Cr–F": 1.73, "F–F": 1.97, "Rb–F": 2.74}, "neighbours": {"Rb": "8 F at 2.74 to 2.95 Å", "Cr": "6 F (2 at 1.73 and 4 at 1.79 Å) [CrF₆ octahedron]", "F1": "1 Cr at 1.73 Å and 1 Rb at 2.90 Å", "F2": "1 F at 1.97 Å and 3 Rb (1 at 2.74, 1 at 2.76 and 1 at 2.78 Å)", "F3": "1 Cr at 1.79 Å and 2 Rb at 2.89 and 2.95 Å"}, "shortest_distances_of_other_pairs_Å": {"Rb–Rb": 3.88, "Rb–Cr": 3.94}, "lowest_mixture_of_other_formulas": [{"formula": "RbCrF6", "space_group": "R-3", "share_of_atoms": 0.727, "formation_energy_eV_per_atom": -2.704, "structure_is_from": "the Materials Project"}, {"formula": "RbF2", "space_group": "I4/mmm", "share_of_atoms": 0.273, "formation_energy_eV_per_atom": -2.038, "structure_is_from": "Alexandria"}], "energy_above_that_mixture_meV_per_atom": 41}, "notes_on_the_results": {"notes": ["The relaxed crystal is itself among the listed phases, one from Alexandria.", "The magnetic order is undecided, since the lowest states are too close to rank with confidence.", "The band gap is indirect, from the zone-boundary point k = (0.5, 0.5, −0.5) to the zone-boundary point k = (1, 0, 0). Both edges of the gap belong to the spin of the positive moments. The least direct gap within one spin lies at the zone-boundary point k = (0.5, 0.5, −0.5). Here k is in the reciprocal axes of the conventional cell.", "Without a U, the gap in r²SCAN of a compound with moments on an open d shell can be several times too narrow."]}, "run_times": {"relaxation_and_ground_state": ["The learned potential PET-OMat, first guess at the structure, which DFT may not use (11 atoms): 6 s on 4 vCPUs (AMD EPYC).", "r²SCAN single point, 6 runs (11 atoms): from 13 s (96 k-points, light settings) to 29 s (96 k-points, spin-polarised, light settings) on 4 vCPUs (Intel Xeon), summing to 2.5 min.", "r²SCAN single point, 9 runs (spin-polarised): from 8 s (22 atoms, 48 k-points, light settings) to 40 s (44 atoms, 24 k-points, light settings) on 16 vCPUs (Intel Xeon), summing to 2.9 min.", "r²SCAN relaxation (11 atoms, 96 k-points, spin-polarised, 7 steps): 20 s on 16 vCPUs (Intel Xeon).", "r²SCAN single point, 43 runs (spin-polarised): from 20 s (22 atoms, 12 k-points, light settings) to 3.6 min (22 atoms, 96 k-points) on 4 vCPUs (Intel Xeon), summing to 49 min.", "r²SCAN relaxation (11 atoms, 96 k-points, spin-polarised, 2 steps): 32 s on 4 vCPUs (Intel Xeon).", "r²SCAN single point with band energies, 2 runs (11 atoms, 192 k-points, spin-polarised): 64 s (bands at 88 k-points) and 3.0 min (bands at 201 k-points) on 4 vCPUs (Intel Xeon).", "Together these used 4.6 vCPU-hours."]}}